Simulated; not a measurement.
{"formula": "KAlGeSe3", "space_group": "P2_1/m", "property": "Bader charges", "method": {"name": "r²SCAN+rVV10, with Bader's analysis of the density", "program": "our DFT code", "known_error": "In our tests on over 100 crystals, our DFT code's and VASP's mean charges of an element differed by 0.01 e in the median, and by about 0.3 e at most, in perchlorates, where our DFT code's match a calculation with all the electrons."}, "notes": ["Sites are numbered by element in the order of the structure's list, and are given only where an element's atoms differ by 0.05 e or more.", "A Bader charge is not an oxidation state: in a salt it's usually smaller, and in an alloy it also counts how the atoms share the space.", "Our own script averages the atoms' charges, and gives any maximum of the density on a bond between two like atoms of a non-metal or metalloid to those atoms."], "caution": "The crystal's structure or ground state is in some doubt; see the notes after the results.", "structure": {"cell": {"a": 8.322, "b": 3.77, "c": 10.333, "beta": 110.93}, "sites": [["K", "2e", 0.2198, 0.25, 0.2642], ["Al", "2e", 0.6244, 0.25, 0.1501], ["Ge", "2e", 0.1283, 0.25, 0.5536], ["Se", "2e", 0.1407, 0.25, 0.7925], ["Se", "2e", 0.5968, 0.25, 0.9003], ["Se", "2e", 0.6513, 0.25, 0.4123]], "relaxed_in": "r²SCAN+rVV10", "starting_structure": "a calculated one from the Open Quantum Materials Database"}, "values": {"mean_charges_e": {"K": 0.81, "Al": 2.23, "Ge": 0.56, "Se": -1.2}, "charges_of_unlike_sites_e": {"Se1": -1.16, "Se2": -1.49, "Se3": -0.95}, "mean_basin_volumes_Å3": {"K": 21.7, "Al": 5.7, "Ge": 18.1, "Se": 34.3}}, "ground_state": {"method": "r²SCAN+rVV10", "program": "our DFT code", "energy_above_hull_meV_per_atom": 71, "magnetic_order": "none"}, "notes_on_the_results": {"notes": ["The remaining notes are on the crystal's structure and ground state.", "At its size, the gap in r²SCAN+rVV10 is typically 20 to 40% too narrow, by our tests, and can be under half the real one."]}, "run_times": {"this_property": ["Our DFT code, r²SCAN+rVV10 single point with Bader charges (12 atoms, 120 k-points): 15 s on 16 vCPUs (Intel Xeon)."]}}